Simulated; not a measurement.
{"formula": "MgRuSn", "space_group": "Fdd2", "property": "plasma frequency and Fermi velocity", "method": {"name": "r²SCAN", "program": "The DFT code and BoltzTraP2 26.3.1", "known_error": "In our tests on 28 metals, its plasma frequencies missed the measured ones by 13% in the median and were mostly too high, most of all in the magnets Fe and FeSn, at 1.7 and 2.6 times the measured."}, "caution": "Some of these results are doubtful; see the notes after them.", "values": {"plasma_frequency_eV": null, "rms_fermi_velocity_1e5_m_per_s": null, "resistivity_times_mean_free_path_1e-16_ohm_m2": null}, "structure": {"cell": {"a": 5.022, "b": 9.463, "c": 8.58}, "sites": [["Mg", "8a", 0, 0, 0], ["Ru", "8a", 0, 0, 0.3232], ["Sn", "8a", 0, 0, 0.655]], "relaxed_in": "r²SCAN", "starting_structure": "a calculated one from the Alexandria database"}, "ground_state": {"method": "r²SCAN", "program": "dft", "energy_above_hull_meV_per_atom": 41, "magnetic_order": "none"}, "notes_on_the_results": {"notes": ["BoltzTraP2 interpolated the bands from 888 irreducible k-points. The sums over the Fermi surface are at 300 K, without spin–orbit coupling. The plasma frequency is Drude's, unscreened. All electrons are taken to have one mean free path λ, which isn't calculated. Correlations that make electrons heavier are left out. The figures below failed a check, so they are only a guide, and aren't given as values.", "The plasma frequency is 0.30 eV along a, 0.23 along c and 0.20 along b, with a root mean square of 0.25. The root-mean-square velocity is 1.97 × 10⁵ m/s. On their own k-mesh, these sums have 0.010 states per eV and atom at the Fermi level.", "The resistivity times λ is 1600 × 10⁻¹⁶ Ω m² along a, 2100 along c and 2400 along b, with a harmonic mean of 2000. A product of over 999 isn't given as a value, since it is only rough, and the k-mesh's noise can make it far too low.", "With under 0.02 states per eV and atom at the Fermi level the sums are unsure, since the k-meshes may miss or misjudge such small pockets of carriers. The valence and conduction bands overlap by next to nothing, if at all, so the number of carriers depends strongly on the temperature.", "The remaining notes are on the crystal's structure and ground state.", "The crystal lies 41 meV per atom above another structure of this formula, one from OQMD in space group P4/nmm.", "The ground state's bands, in r²SCAN, touch or overlap only slightly, and that functional can close a real gap."]}, "run_times": {"this_property": ["r²SCAN single point with band energies (6 atoms, 432 k-points, bands at 135 k-points): 30 s on 4 vCPUs (Intel Xeon).", "r²SCAN single point with band energies, 4 runs (6 atoms, 432 k-points): from 6 s (bands at 343 k-points) to 20 s (bands at 320 k-points) on 16 vCPUs, summing to 52 s.", "BoltzTraP2, band interpolation and Boltzmann transport, 3 runs (6 atoms, 4 bands): from 3 s (135 irreducible k-points) to 4 s (888 irreducible k-points) on 4 vCPUs (AMD EPYC), summing to 10 s.", "Together these used 17 vCPU-minutes."]}}